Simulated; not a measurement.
{"fragment": "SiClF", "formula": "SiClF", "face": "NiSi(010)", "about": "Part of a network of reactions for the thermal atomic layer deposition of NiSi on itself. The slab was cut from the crystal at rev-vdW-DF2's lattice (a = 5.156, b = 3.364, c = 5.600 Å), and is 6.7 Å thick, with its lowest 40% of atoms held and Ni and Si outermost. In rev-vdW-DF2 its surface energy is 16% above that of the lowest face that was tried, (111), at chemical potentials midway between those of the film's equilibria with its two neighbouring solids. In rev-vdW-DF2's tests of this slab with Cl, CO and an adatom, a finer k-mesh than the energies' moved an energy of adsorption by up to 0.01 eV (0.9%), a wider cell (where the site was the same) by 0.05 eV (3.9%), and more held layers by 0.03 eV (2.3%), where the percentages are of those energies' mean size. Large adsorbates in the wide cell also shift the top atoms sideways, by up to 0.5 Å, which those tests don't cover. ", "method": "Plane-wave PAW DFT. rev-vdW-DF2 made the structures and vibrations, from starts that learned potentials proposed, and r²SCAN+rVV10, optB88-vdW and RPBE are single points on those structures. optB88-vdW is close kin to rev-vdW-DF2, so their agreement shows little, and RPBE has no dispersion, so it binds large fragments too weakly. A star marks what is adsorbed. Each fragment is alone in its cell on a clean face, where a film that grows is crowded and rough. Energies are electronic, with no zero-point energy unless they say so. The slab is Ni40Si40, with its lowest 32 atoms held, in a cell of 1.16 nm² by 22.5 Å, with a dipole correction. Its k-mesh is 2×2 shifted for structures and 3×3 shifted for energies, which are extrapolated from a Gaussian smearing of 0.2 eV. Each energy had a search for lower electronic states. rev-vdW-DF2's also tested for a magnet, and the other methods have spin only where it found one. Free molecules and solids were relaxed in rev-vdW-DF2 too, in cells and meshes of their own, and each method has one cutoff for them and the slab. Atoms count as bonded within 1.22 times the sum of their covalent radii plus 0.1 Å, and hollows of different stacking aren't told apart. Wavenumbers are with the slab held still, so by the reduced mass the stretch of a bond to one of its atoms is too low, by up to about half where that atom is much the lighter.", "search": "The learned potential PET-MAD relaxed 112 starts, which were made by docking it at random sites. It then tried 64 changes to the lowest. Another learned potential relaxed 144 more starts. DFT relaxed 5 of the proposed structures.", "known_errors": ["Against 9 binding energies of H, O and small molecules on Ru, Rh and Ir, derived from measurements, the mean absolute error was 0.33 eV (29% of the mean size) in rev-vdW-DF2, 0.49 (43%) in r²SCAN+rVV10, 0.33 (29%) in optB88-vdW and 0.29 (25%) in RPBE. In rev-vdW-DF2, all of them were too strong. RPBE's error is mostly that of NH₃ and two alkanes, which it binds too weakly or not at all. In rev-vdW-DF2, 7 differences between them of over 0.2 eV (0.61 on average) were 25% off, and 100% had the right sign. So rev-vdW-DF2 missed our pass mark (0.2 eV and 25%, with differences under 50% off and 85% right in sign). Trends between faces are barely tested. No measured case had a halogen, a precursor or a large ligand, or was on Mo or a compound.", "A random 75 early fragments were searched again, about three times as hard and from another seed. In rev-vdW-DF2 that found a state over 0.1 eV lower (3% of a mean formation energy) in 6 of them, by at most 0.8 eV. The larger ones among them had had about 50 to 65 starts on PET-MAD, where later ones have 112."], "first_starts_that_became_something_else_on_PET-MAD": {"SiF* + Cl*": 15, "SiCl* + F*": 7, "Cl* + F* + Si*": 6}, "formation_energy_eV": {"reaction": "HF(g) + SiH4(g) + HCl(g) → SiClF* + 3 H2(g)", "rev-vdW-DF2": -3.13, "r²SCAN+rVV10": -3.43, "optB88-vdW": -3.16, "RPBE": -2.32, "range": "1.11 eV, 37% of their mean size (0.30 eV without RPBE)", "signs": "agree"}, "in_rev-vdW-DF2": {"bonded": "Si to 2 Si; Cl to 1 Ni", "bonds_to_the_slab_Å": {"Si2–Si(s)": [2.33, 2.35], "Cl3–Ni(s)": [2.46]}, "own_bonds_Å": {"F1–Si2": 1.61, "Si2–Cl3": 2.15}, "bader_charge_e": -0.26, "bader_charges_e": {"F1": -0.86, "Si2": 1.29, "Cl3": -0.69}, "work_function_eV": {"clean": 5.01, "with_it": 5.18}, "d_band_centre_of_the_bonded_atoms_when_clean_eV": -1.77, "largest_move_of_a_slab_atom_Å": 0.22, "wavenumbers_cm-1": "76 91 111 135 170 258 350 427 838", "poses_and_their_eV_above_it_on_the_structures_mesh": [["Si to 2 Si; Cl to 1 Ni", 0.0], ["Si to 2 Si; Cl to 1 Ni", 0.15], ["Si to 2 Ni and 1 Si; Cl to 1 Ni", 0.36]], "structure_Å": "F1 0.00 0.00 3.02; Si2 -0.75 0.43 1.66; Cl3 -2.51 1.46 2.33; Si(s) 0.38 1.75 0.07; Si(s) -1.77 -0.86 0.02; Ni(s) -3.33 0.94 0.07"}, "run_times": ["a search for a fragment's poses with the learned potential PET-MAD (83 atoms): 411 s on 16 vCPUs (AMD EPYC).", "relaxations with a learned potential, and not DFT (83 atoms): 19 s on one shared H100.", "rev-vdW-DF2 relaxation of a slab, 6 runs (80 to 83 atoms): 40 to 439 s each on 16 vCPUs (AMD EPYC, Intel Xeon).", "rev-vdW-DF2 single point on a slab, with a search for lower electronic states, 3 runs (80 to 83 atoms): 25 to 335 s each on 16 vCPUs (AMD EPYC, Intel Xeon).", "r²SCAN+rVV10 single point on a slab, with a search for lower electronic states, 2 runs (80 to 83 atoms): 133 to 243 s each on 16 vCPUs (AMD EPYC, Intel Xeon).", "optB88-vdW single point on a slab, with a search for lower electronic states, 2 runs (80 to 83 atoms): 48 to 103 s each on 16 vCPUs (Intel Xeon).", "RPBE single point on a slab, with a search for lower electronic states, 2 runs (80 to 83 atoms): 28 to 56 s each on 16 vCPUs (AMD EPYC).", "rev-vdW-DF2 force constants of an adsorbate by finite differences in the DFT code (83 atoms): 429 s on 16 vCPUs (AMD EPYC)."]}